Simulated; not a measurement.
{"formula": "RbLiSi2O5", "space_group": "P2_1", "property": "refractive index and optical absorption", "method": {"name": "r²SCAN by independent particles, moved to HSE06's gap, without excitons, local fields, phonons or spin–orbit coupling", "program": "dft", "known_error": "In our tests on 54 crystals with direct gaps over 1.2 eV, it missed the refractive index measured below the gap by 3% on average, while Abbe numbers were about a quarter too high, and absorption near the edge was often only half the measured."}, "notes": ["The onsets share the error of HSE06's gap. In our tests on 19 crystals other than halides to which it gave over 6 eV, HSE06 missed the measured gap, mostly an edge of absorption, by 0.65 eV on average, and was usually too narrow.", "The remaining notes are on the crystal's structure and ground state.", "The gap in r²SCAN is typically 20 to 30% too narrow, by our tests."], "values": {"refractive_index_at_long_wavelengths": 1.55, "electronic_permittivity": 2.42, "refractive_index_at_589_nm": 1.57, "refractive_index_at_589_nm_by_polarisation": {"nearly perpendicular to the ab plane": 1.56, "along b": 1.56, "at 6° from a": 1.57}, "birefringence_at_long_wavelengths": 0.013, "birefringence_at_589_nm": 0.013, "abbe_number": 78, "onset_of_direct_absorption_at_1_per_μm_eV": 6.94, "onset_above_band_gap_eV": 0.32, "onset_of_direct_absorption_at_10_per_μm_eV": 8.57, "direct_absorption_at_589_nm_per_μm": 0, "efficiency_of_an_ideal_solar_cell_0.5_μm_thick_by_direct_absorption_percent": 0.0}, "structure": {"cell": {"a": 6.086, "b": 4.861, "c": 8.263, "beta": 94.45}, "sites": [["Rb", "2a", 0.0382, 0, 0.1834], ["Li", "2a", 0.1293, 0.9947, 0.5908], ["Si", "2a", 0.3702, 0.4743, 0.4356], ["Si", "2a", 0.4445, 0.0515, 0.8915], ["O", "2a", 0.1492, 0.3481, 0.4895], ["O", "2a", 0.2009, 0.9946, 0.8205], ["O", "2a", 0.3675, 0.4887, 0.2373], ["O", "2a", 0.4086, 0.7948, 0.5002], ["O", "2a", 0.48, 0.3759, 0.944]], "relaxed_in": "r²SCAN", "starting_structure": "a guess, made by putting other elements into another crystal's structure, and relaxing or resizing it with learned potentials"}, "ground_state": {"method": "r²SCAN", "program": "dft", "energy_above_hull_meV_per_atom": 0, "magnetic_order": "none"}, "notes_on_the_results": {"notes": ["Every transition is moved up by 1.09 eV, which makes the least direct gap 6.69 eV, as in HSE06. The band gap in HSE06 is 6.61 eV, and without phonons nothing is absorbed between the two.", "The transition across r²SCAN's least direct gap, at Γ, is weak: its Kane energy 2|p|²/m is 0.40 eV, as a mean over polarisations. The first transition at that point whose mean Kane energy is 1 eV or more lies 1.11 eV higher.", "Some polarisation reaches 1 per μm at 6.77 eV, and at 7.59 eV all of them do, a spread of 0.83 eV. The first polarisation lies along b and the last at 20° from a, 90° apart.", "Up to 14 eV, the mean ε₂, smoothed by 0.1 eV, has a peak of 2.4 at 10.9 eV."]}, "run_times": {"this_property": ["HSE06 single point with band energies (18 atoms, 24 k-points, bands at 5 k-points): 31 s on 16 vCPUs (Intel Xeon).", "r²SCAN single point with independent-particle optics (18 atoms, 72 k-points, 36-point k-mesh for the optics, 107 bands, k·p interpolation between the k-points): 75 s on 4 vCPUs (Intel Xeon).", "r²SCAN single point with independent-particle optics (18 atoms, 72 k-points, 1 k-point for the optics, 37 empty bands): 45 s on 4 vCPUs (Intel Xeon).", "Together these used 16 vCPU-minutes."]}}